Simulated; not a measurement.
{"formula": "NiCoFeO4", "space_group": "Imma", "property": "dielectric response", "method": {"name": "r²SCAN+U (U = 2.4 eV on Ni, 2.3 eV on Co and 2.5 eV on Fe) finite displacements for the vibrations and the Born charges, by forces and Berry phases, and HSE06 perturbation theory for the electronic permittivity, at 0 K, in its magnetic order and averaged over that order's domains", "program": "dft", "known_error": "In our tests of this method on magnetic insulators in which HSE06 gave a value, most of them with a U, the electronic permittivity was typically 5% from the measured one (12 crystals, whose mean errors reached 10%), and the static one typically 7% (15, many measured at room temperature, whose mean errors reached 21%)."}, "notes": ["Perturbation theory here doesn't take r²SCAN with spin, so the electronic permittivity is HSE06's, on the same structure.", "The indices and the reflectance, at normal incidence, hold well below the gap and above the vibrations, and the polarisability is by Clausius and Mossotti's relation. A single permittivity is a mean over directions, and the single index and the reflectance follow from the mean electronic permittivity. The principal indices are listed lowest first, and the birefringence is their spread.", "Tensors have x along a and y in the plane of a and b, and a Born tensor is that of the atom at its site's listed position, with a row for each direction of the field. An element's sites are numbered in the structure's order.", "The listed frequencies are harmonic, at Γ and transverse, with each degenerate set given once. Stability away from Γ wasn't calculated.", "The remaining notes are on the crystal's structure and ground state.", "In our tests on oxides, the gap in r²SCAN with a U missed measured ones by 0.5 eV on average, and was about as often too wide as too narrow.", "r²SCAN+U can choose the wrong magnetic order, or give one to a crystal that really has none."], "values": {"static_permittivity": 9.93, "electronic_permittivity": 5.76, "ionic_permittivity": 4.16, "refractive_index": 2.4, "principal_refractive_indices": [2.307, 2.401, 2.492], "birefringence": 0.185, "reflectance_below_the_gap": 0.17, "electronic_polarisability_Å3_per_formula_unit": 10.1, "static_permittivity_tensor": [[10.1, 0, 0], [0, 9.77, 0], [0, 0, 9.88]], "electronic_permittivity_tensor": [[6.21, 0, 0], [0, 5.32, 0], [0, 0, 5.76]], "born_charges_e": [{"site": "Ni", "mean": 2.07, "tensor": [[2.15, 0, 0], [0, 2.01, 0.43], [0, 0.41, 2.06]]}, {"site": "Co", "mean": 2.5, "tensor": [[2.96, 0, -0.34], [0, 2.04, 0], [-0.35, 0, 2.49]]}, {"site": "Fe", "mean": 3.29, "tensor": [[3.01, 0, 0], [0, 3.48, 0], [0, 0, 3.37]]}, {"site": "O1", "mean": -1.98, "tensor": [[-1.86, 0, 0], [0, -2.47, 0.52], [0, 0.71, -1.6]]}, {"site": "O2", "mean": -1.95, "tensor": [[-2.2, 0, 0.78], [0, -1.3, 0], [0.6, 0, -2.36]]}], "infrared_active_frequencies_cm-1": [183, 202, 214, 216, 226, 265, 344, 367, 373, 408, 442, 475, 475, 493, 510, 520, 573, 583, 618, 694], "permittivity_that_each_adds": [0.0, 0.15, 0.0, 0.13, 0.16, 0.03, 0.38, 0.03, 0.19, 0.03, 0.14, 0.19, 0.11, 0.04, 0.53, 0.36, 0.62, 0.49, 0.48, 0.1], "other_optical_frequencies_cm-1": [197, 211, 212, 216, 304, 346, 352, 393, 394, 400, 457, 476, 496, 498, 507, 557, 581, 620, 704], "highest_polar_longitudinal_frequency_cm-1": 742}, "structure": {"cell": {"a": 5.782, "b": 5.772, "c": 8.254}, "sites": [["Ni", "4a", 0, 0, 0], ["Co", "4c", 0.25, 0.25, 0.25], ["Fe", "4e", 0, 0.25, 0.6164], ["O", "8h", 0, 0.0245, 0.248], ["O", "8i", 0.2411, 0.25, 0.018]], "relaxed_in": "r²SCAN+U (U = 2.4 eV on Ni, 2.3 eV on Co and 2.5 eV on Fe)", "starting_structure": "a guess, made by putting other elements into another crystal's structure, and relaxing or resizing it with learned potentials"}, "ground_state": {"method": "r²SCAN+U", "program": "dft", "energy_above_hull_meV_per_atom": 12, "magnetic_order": "ferrimagnetic"}, "notes_on_the_results": {"notes": ["Of the 4.16 that the ions add to the mean permittivity, 0.62 comes from the vibration at 573 cm⁻¹ (kinetic energy 82% O and 14% Co), 0.53 from that at 510 cm⁻¹ (61% O and 37% Co) and 0.49 from that at 583 cm⁻¹ (89% O). The lowest vibration that adds 0.1 or more is at 202 cm⁻¹ (49% Ni, 38% Fe and 13% O), and adds 0.15. The polar vibrations' mean frequency, weighted by what each adds and taken over inverse squares, is 405 cm⁻¹.", "The lowest optical vibration's kinetic energy is 73% Ni, 12% Co and 11% O, and the highest one's 98% O.", "The structure's symmetry forbids piezoelectricity.", "For comparison, the crystal was relaxed again and calculated wholly in PBEsol, with a U of 3.32 eV on Co, 3.5 eV on Fe and 6.2 eV on Ni. Its volume there is 1.0% smaller. Its gap on the k-mesh is then 1.36 eV. That gives a mean electronic permittivity of 7.54 and a static one of 11.5, with the lowest vibration at 180 cm⁻¹. That relaxation, and any run in PBEsol with phonons or Berry phases, count in this record's times, but not in its values."]}, "run_times": {"this_property": ["r²SCAN+U finite-difference Γ-point phonons with their ground state (14 atoms, 5×5×5 k-mesh, spin-polarised): 16 min on 16 vCPUs (Intel Xeon).", "r²SCAN+U single point with Berry-phase polarisation (14 atoms, 5×5×5 k-mesh, spin-polarised): 26 s on 4 vCPUs (AMD EPYC).", "r²SCAN+U single point with Berry-phase polarisation, 21 runs (14 atoms, 5×5×5 k-mesh, spin-polarised): 31 to 51 s each on 16 vCPUs (Intel Xeon), summing to 15 min.", "HSE06 single point (14 atoms, 3×3×3 k-mesh, spin-polarised): 1.9 min on 16 vCPUs (AMD EPYC).", "HSE06 DFPT permittivity and Born charges with their ground state (14 atoms, 3×3×3 k-mesh, further k-points of its own for the field's response, spin-polarised): 5.2 min on 16 vCPUs (Intel Xeon).", "PBEsol+U single point (14 atoms, 4×4×4 k-mesh, spin-polarised): 13 s on 4 vCPUs (AMD EPYC).", "PBEsol+U relaxation, 2 runs (14 atoms, spin-polarised): 11 s (4×4×4 k-mesh, 6 steps) and 17 s (300 k-points, 2 steps) on 16 vCPUs (AMD EPYC).", "PBEsol+U single point with band energies, 3 runs (14 atoms, 300 k-points, spin-polarised): from 12 s (bands at 15 k-points) to 18 s (bands at 135 k-points) on 16 vCPUs (AMD EPYC), summing to 43 s.", "PBEsol+U DFPT Γ-point phonons, permittivity and Born charges with their ground state (14 atoms, 180 k-points, 720-point k-mesh for the field's response in a reduced basis, spin-polarised): 39 min on 16 vCPUs (Intel Xeon).", "Together these used 21 vCPU-hours."]}}